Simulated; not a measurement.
{"formula": "NbRh6Ir2", "space_group": "C2/m", "property": "Bader charges", "method": {"name": "r²SCAN, with Bader's analysis of the density", "program": "our DFT code", "known_error": "In our tests on over 100 crystals, our DFT code's and VASP's mean charges of an element differed by 0.01 e in the median, and by about 0.3 e at most, in perchlorates, where our DFT code's match a calculation with all the electrons."}, "notes": ["Sites are numbered by element in the order of the structure's list, and are given only where an element's atoms differ by 0.05 e or more.", "A Bader charge is not an oxidation state: in a salt it's usually smaller, and in an alloy it also counts how the atoms share the space.", "Our own script averages the atoms' charges, and gives any maximum of the density on a bond between two like atoms of a non-metal or metalloid to those atoms.", "Electrons between the atoms, as in an electride, count as an atom's unless the density has a maximum there.", "The values leave out spin–orbit coupling."], "values": {"mean_charges_e": {"Nb": 1.54, "Rh": -0.12, "Ir": -0.42}, "charges_of_unlike_sites_e": {"Rh1": -0.08, "Rh2": -0.28, "Rh3": 0.01}, "mean_basin_volumes_Å3": {"Nb": 11.4, "Rh": 14.1, "Ir": 16.1}}, "structure": {"cell": {"a": 8.608, "b": 3.843, "c": 8.153, "beta": 108.47}, "sites": [["Nb", "2a", 0, 0, 0], ["Rh", "4i", 0.0006, 0, 0.3293], ["Rh", "4i", 0.333, 0, 0.1118], ["Rh", "4i", 0.3362, 0, 0.4493], ["Ir", "4i", 0.3316, 0, 0.7743]], "relaxed_in": "r²SCAN", "starting_structure": "a calculated one from the Alexandria database"}, "ground_state": {"method": "r²SCAN", "program": "our DFT code", "energy_above_hull_meV_per_atom": 65, "magnetic_order": "none"}, "run_times": {"this_property": ["Our DFT code, r²SCAN single point with Bader charges (9 atoms, 675 k-points): 21 s on 16 vCPUs (Intel Xeon)."]}}